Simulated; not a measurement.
{"formula": "MgAlCrO4", "space_group": "Imma", "property": "electronic permittivity and Born charges", "method": {"name": "HSE06 perturbation theory, with the ions held, on the structure from r²SCAN+U (U = 1 eV on Cr), in its magnetic order", "program": "dft", "known_error": "In our tests of HSE06 on 15 magnetic insulators, beside four in which it gave no value or didn't finish, the electronic permittivity was typically 6% from the measured one, and no crystal's mean error was much over 10%, except in two compounds of Eu, whose values were 20 and 51% too high."}, "notes": ["The indices and the reflectance, at normal incidence, hold well below the gap and above the vibrations, and the polarisability is by Clausius and Mossotti's relation. A single permittivity is a mean over directions, and the single index and the reflectance follow from the mean electronic permittivity. The principal indices are listed lowest first, and the birefringence is their spread.", "Tensors have x along a and y in the plane of a and b, and a Born tensor is that of the atom at its site's listed position, with a row for each direction of the field. An element's sites are numbered in the structure's order.", "The structure's stability wasn't tested in HSE06.", "The remaining notes are on the crystal's structure and ground state.", "In our tests on oxides, the gap in r²SCAN with a U missed measured ones by 0.5 eV on average, and was about as often too wide as too narrow.", "r²SCAN+U can choose the wrong magnetic order, or give one to a crystal that really has none."], "structure": {"cell": {"a": 5.765, "b": 5.825, "c": 8.265}, "sites": [["Mg", "4e", 0, 0.25, 0.6254], ["Al", "4c", 0.25, 0.25, 0.25], ["Cr", "4a", 0, 0, 0], ["O", "8h", 0, 0.0296, 0.2412], ["O", "8i", 0.2331, 0.25, 0.0198]], "relaxed_in": "r²SCAN+U (U = 1 eV on Cr)", "starting_structure": "a calculated one, made by putting other elements into a structure from the Materials Project or the Crystallography Open Database and relaxing it with the learned potential PET-OMat"}, "values": {"electronic_permittivity": 3.43, "refractive_index": 1.85, "principal_refractive_indices": [1.796, 1.849, 1.908], "birefringence": 0.112, "reflectance_below_the_gap": 0.089, "electronic_polarisability_Å3_per_formula_unit": 7.41, "electronic_permittivity_tensor": [[3.22, 0, 0], [0, 3.64, 0], [0, 0, 3.42]], "born_charges_e": [{"site": "Mg", "mean": 2.15, "tensor": [[2.28, 0, 0], [0, 2.01, 0], [0, 0, 2.15]]}, {"site": "Al", "mean": 2.86, "tensor": [[3.11, 0, 0.82], [0, 2.59, 0], [0.94, 0, 2.89]]}, {"site": "Cr", "mean": 2.77, "tensor": [[2.05, 0, 0], [0, 3.53, 0.72], [0, 0.59, 2.73]]}, {"site": "O1", "mean": -1.94, "tensor": [[-1.78, 0, 0], [0, -1.8, -0.13], [0, 0, -2.24]]}, {"site": "O2", "mean": -1.96, "tensor": [[-1.95, 0, -0.07], [0, -2.27, 0], [-0.18, 0, -1.65]]}]}, "ground_state": {"method": "r²SCAN+U", "program": "dft", "energy_above_hull_meV_per_atom": 2, "magnetic_order": "antiferromagnetic"}, "run_times": {"this_property": ["HSE06 single point (28 atoms, 8 k-points, spin-polarised): 9 s on 16 vCPUs (AMD EPYC).", "HSE06 DFPT permittivity and Born charges with their ground state (28 atoms, 8 k-points, further k-points of its own for the field's response, spin-polarised): 5.2 min on 16 vCPUs (Intel Xeon).", "Together these used 86 vCPU-minutes."]}}